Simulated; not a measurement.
{"material": "amorphous Y₀.₇La₀.₃O₀.₉₁N₀.₃₉ on GaN", "family": "amorphous insulators on GaN and silicon carbide", "design": {"channel": "GaN", "host": "Y", "guest": "La", "share": 0.3, "nitrogen": 0.3}, "what": "one cell of amorphous Y₀.₇La₀.₃O₀.₉₁N₀.₃₉", "formula": "La13Y30N17O39", "method": "Quenched from the melt with the learned potential PET-MAD, which also gave the vibrations, and relaxed with its cell in r²SCAN (our DFT code). The gap with vibrations is from one snapshot, so its difference from the gap at rest is noisy. A gap is at Γ. It passes over one filled level for every 20 anions, and up to as many empty ones that are spread over fewer than ten atoms. The optical permittivity is from r²SCAN in VASP.", "check_against_measurements": {"summary": "Barriers for holes were compared with 18 photoemission values from three groups, mostly of simple oxides on GaN. A change of insulator within one group's values was 0.63 eV off, against 1.03 eV for predicting no change, but among the metal oxides alone it was hardly better than predicting no change. Barriers for electrons failed the same check (1.6 eV off, no better than no change), and oxynitrides, the interface's own dipole and the other properties are unchecked.", "properties": {"barrier for holes": {"bar": "missed, with an error in a change of 0.63 eV, where 0.5 was allowed and predicting no change gives 1.03", "least_change_taken_as_resolved": "0.65 eV"}}, "failed": {"barrier for electrons": "an error in a change of 1.63 eV, against a bar of 0.50 and 1.60 for predicting no change"}}, "known_limit": "Against 12 measured cases on GaN and SiC, ten of this method's conduction edges were within about 0.8 eV, as often high as low. MgO's was about 3 eV too low, and that of an oxide of Al and Ti 1.5 eV too high. So a change in the barrier for electrons between insulators was no better than predicting none.", "caveats": ["By our own rule, a cell is partly crystallised if its cations' strongest Bragg peak is over half a perfect crystal's. Glassy ones have 0.15 to 0.4 of it, and some lie between.", "The hybrid's gaps of these glasses can miss those of real films by about 2 eV either way. Silica's is 9.9 eV against a measured 8.9 (Afanas'ev and Stesmans, 2000), and MgO's barriers on GaN are 2.3 eV for holes and 0.1 for electrons, against a measured 1.2 and 2.8 (Supardan and colleagues, 2019)."], "quench_ps": 13.8, "partly_crystallised": false, "density_g_cm3": 4.967, "optical_permittivity_zz": 4.571, "gap_ev": {"r2scan": 2.349, "hse06": 3.057, "dielectric_dependent_pbe0": 3.561, "dielectric_dependent_pbe0_with_vibrations": 3.484}, "cations": {"La": {"anions_around": 5.308, "median_bond_angstrom": 2.444}, "Y": {"anions_around": 5.333, "median_bond_angstrom": 2.288}}, "largest_force_left_ev_angstrom": 0.042, "structure_from_learned_potential": {"lattice_angstrom": [[12.148, 0.0, 0.0], [0.0, 12.148, 0.0], [0.0, 0.0, 12.148]], "sites_fractional": [["La", 0.816, 0.8082, 0.5834], ["La", 0.3729, 0.1613, 0.3795], ["La", 0.5549, 0.9174, 0.6046], ["Y", 0.5602, 0.7532, 0.3064], ["Y", 0.2674, 0.4085, 0.1134], ["O", 0.1926, 0.9843, 0.5669], ["O", 0.6267, 0.9084, 0.9204], ["La", 0.5061, 0.2317, 0.1144], ["O", 0.2202, 0.2337, 0.8261], ["O", 0.4748, 0.0165, 0.778], ["O", 0.9249, 0.7106, 0.433], ["N", 0.7295, 0.1552, 0.2101], ["O", 0.0608, 0.4675, 0.4949], ["La", 0.9904, 0.4326, 0.1991], ["O", 0.6825, 0.7228, 0.6808], ["N", 0.2172, 0.0325, 0.2946], ["O", 0.4799, 0.8145, 0.0893], ["O", 0.3674, 0.2973, 0.9955], ["Y", 0.3676, 0.6665, 0.037], ["N", 0.4326, 0.7608, 0.5941], ["Y", 0.8492, 0.0092, 0.2059], ["O", 0.3334, 0.514, 0.419], ["La", 0.3995, 0.4049, 0.584], ["O", 0.8438, 0.4304, 0.3532], ["Y", 0.2737, 0.647, 0.287], ["N", 0.8376, 0.4282, 0.0812], ["Y", 0.6804, 0.5153, 0.0789], ["Y", 0.6522, 0.0594, 0.8265], ["O", 0.4009, 0.568, 0.1816], ["O", 0.9724, 0.7424, 0.66], ["Y", 0.2884, 0.8354, 0.4962], ["O", 0.3251, 0.0006, 0.9975], ["O", 0.7751, 0.2282, 0.4691], ["Y", 0.7079, 0.3089, 0.3178], ["N", 0.9428, 0.9739, 0.3654], ["Y", 0.6212, 0.6337, 0.8277], ["Y", 0.9256, 0.9695, 0.9506], ["Y", 0.1116, 0.1632, 0.1942], ["O", 0.4641, 0.7044, 0.872], ["N", 0.747, 0.0038, 0.6432], ["Y", 0.3022, 0.4002, 0.8463], ["O", 0.5695, 0.5086, 0.6897], ["O", 0.8075, 0.0894, 0.8985], ["Y", 0.083, 0.2031, 0.9382], ["Y", 0.4464, 0.8883, 0.9114], ["Y", 0.6077, 0.0405, 0.307], ["Y", 0.6699, 0.8159, 0.0699], ["O", 0.674, 0.8926, 0.2394], ["Y", 0.5714, 0.6422, 0.5596], ["N", 0.9859, 0.1648, 0.5793], ["N", 0.9791, 0.0878, 0.0812], ["La", 0.7954, 0.6143, 0.3314], ["O", 0.9419, 0.6534, 0.2014], ["O", 0.5856, 0.5853, 0.3872], ["O", 0.9407, 0.2731, 0.8725], ["N", 0.1125, 0.3114, 0.0864], ["O", 0.1972, 0.74, 0.6259], ["Y", 0.0951, 0.0676, 0.4262], ["Y", 0.5933, 0.3523, 0.8085], ["Y", 0.1818, 0.8755, 0.9952], ["N", 0.2313, 0.7696, 0.1329], ["N", 0.0249, 0.8157, 0.9187], ["O", 0.386, 0.802, 0.3341], ["O", 0.1691, 0.5031, 0.2429], ["O", 0.737, 0.6714, 0.9662], ["La", 0.8223, 0.2428, 0.0289], ["Y", 0.8457, 0.0707, 0.4996], ["Y", 0.3495, 0.9311, 0.1931], ["Y", 0.8845, 0.1631, 0.746], ["O", 0.5711, 0.1926, 0.9298], ["N", 0.2667, 0.2665, 0.5187], ["O", 0.2798, 0.525, 0.9705], ["Y", 0.0658, 0.6451, 0.5361], ["N", 0.5223, 0.0514, 0.4759], ["N", 0.4621, 0.0786, 0.2188], ["O", 0.6722, 0.6645, 0.1887], ["O", 0.8511, 0.8634, 0.0836], ["N", 0.5425, 0.3129, 0.4249], ["Y", 0.9463, 0.3245, 0.473], ["La", 0.0954, 0.8629, 0.7369], ["La", 0.6042, 0.2034, 0.5693], ["Y", 0.4756, 0.4534, 0.314], ["N", 0.0525, 0.2607, 0.3392], ["O", 0.1597, 0.7351, 0.4039], ["O", 0.0362, 0.0528, 0.8174], ["O", 0.3002, 0.5116, 0.7087], ["N", 0.4355, 0.2934, 0.744], ["O", 0.5991, 0.3912, 0.1897], ["La", 0.1786, 0.1651, 0.6529], ["La", 0.924, 0.6837, 0.0105], ["O", 0.3465, 0.3209, 0.2547], ["La", 0.0291, 0.8042, 0.2875], ["Y", 0.3939, 0.1596, 0.8699], ["Y", 0.1952, 0.3885, 0.3935], ["Y", 0.3339, 0.6857, 0.7322], ["O", 0.5954, 0.4824, 0.9284], ["O", 0.2693, 0.8162, 0.8512], ["O", 0.7121, 0.2357, 0.7373], ["O", 0.6585, 0.7822, 0.4616]]}, "structure_after_r2scan": {"lattice_angstrom": [[12.355, 0.076, 0.333], [0.076, 11.755, -0.035], [0.333, -0.035, 12.29]], "sites_fractional": [["La", 0.825, 0.797, 0.5985], ["La", 0.3763, 0.1474, 0.3913], ["La", 0.5629, 0.916, 0.6069], ["Y", 0.5632, 0.7573, 0.3335], ["Y", 0.2703, 0.4206, 0.1103], ["O", 0.1949, 0.9851, 0.5627], ["O", 0.6264, 0.9065, 0.9245], ["La", 0.4897, 0.2253, 0.1079], ["O", 0.2089, 0.2192, 0.8289], ["O", 0.4817, 0.0101, 0.7769], ["O", 0.9356, 0.7061, 0.4436], ["N", 0.7512, 0.1606, 0.1737], ["O", 0.0577, 0.4598, 0.4934], ["La", 0.9951, 0.4313, 0.1904], ["O", 0.6874, 0.7107, 0.6909], ["N", 0.2247, 0.0346, 0.2919], ["O", 0.4796, 0.8149, 0.0856], ["O", 0.36, 0.296, 0.99], ["Y", 0.3644, 0.6735, 0.0387], ["N", 0.4431, 0.7546, 0.5946], ["Y", 0.8911, 0.0389, 0.1935], ["O", 0.3202, 0.5113, 0.4117], ["La", 0.3683, 0.3964, 0.5836], ["O", 0.8476, 0.4356, 0.3576], ["Y", 0.2749, 0.6483, 0.2892], ["N", 0.811, 0.4246, 0.1207], ["Y", 0.6663, 0.5264, 0.0921], ["Y", 0.6549, 0.0533, 0.8236], ["O", 0.3964, 0.5584, 0.175], ["O", 0.9819, 0.7361, 0.6694], ["Y", 0.294, 0.8309, 0.5031], ["O", 0.3332, 0.0093, 0.0086], ["O", 0.7627, 0.2118, 0.4262], ["Y", 0.7346, 0.3209, 0.2702], ["N", 0.9495, 0.9779, 0.358], ["Y", 0.6294, 0.6306, 0.8387], ["Y", 0.9289, 0.9749, 0.9468], ["Y", 0.1618, 0.1716, 0.1808], ["O", 0.4681, 0.6993, 0.8748], ["N", 0.7546, 0.9952, 0.6472], ["Y", 0.2817, 0.3955, 0.8496], ["O", 0.5614, 0.5112, 0.7076], ["O", 0.8029, 0.0923, 0.8974], ["Y", 0.0658, 0.2121, 0.94], ["Y", 0.4509, 0.8874, 0.9155], ["Y", 0.6277, 0.0597, 0.3001], ["Y", 0.6658, 0.8306, 0.0829], ["O", 0.6553, 0.893, 0.2542], ["Y", 0.5802, 0.6291, 0.57], ["N", 0.9695, 0.1662, 0.5674], ["N", 0.0377, 0.0628, 0.0664], ["La", 0.8017, 0.6247, 0.3368], ["O", 0.9444, 0.6597, 0.2027], ["O", 0.5775, 0.5745, 0.396], ["O", 0.9252, 0.2843, 0.868], ["N", 0.1164, 0.328, 0.0708], ["O", 0.2078, 0.7342, 0.633], ["Y", 0.0978, 0.076, 0.4177], ["Y", 0.5768, 0.3502, 0.8035], ["Y", 0.179, 0.8947, 0.0099], ["N", 0.2336, 0.7789, 0.14], ["N", 0.03, 0.8186, 0.9268], ["O", 0.3872, 0.7986, 0.3376], ["O", 0.1643, 0.5089, 0.2427], ["O", 0.7312, 0.6766, 0.9801], ["La", 0.7734, 0.2751, 0.9905], ["Y", 0.8416, 0.0631, 0.4916], ["Y", 0.3609, 0.9282, 0.1967], ["Y", 0.8782, 0.163, 0.7391], ["O", 0.564, 0.1911, 0.9225], ["N", 0.2453, 0.2564, 0.5125], ["O", 0.2865, 0.5324, 0.9656], ["Y", 0.0747, 0.6397, 0.5414], ["N", 0.5413, 0.0501, 0.4739], ["N", 0.4754, 0.0788, 0.2256], ["O", 0.6701, 0.673, 0.2034], ["O", 0.8478, 0.8824, 0.0881], ["N", 0.4983, 0.3125, 0.4431], ["Y", 0.9435, 0.3248, 0.4603], ["La", 0.1021, 0.8558, 0.7471], ["La", 0.6091, 0.2155, 0.5534], ["Y", 0.4728, 0.4507, 0.3225], ["N", 0.0549, 0.2554, 0.3207], ["O", 0.1658, 0.7385, 0.4133], ["O", 0.0231, 0.0555, 0.7999], ["O", 0.2793, 0.5126, 0.7173], ["N", 0.4191, 0.2949, 0.7436], ["O", 0.5858, 0.3815, 0.1894], ["La", 0.1571, 0.16, 0.6532], ["La", 0.9175, 0.6949, 0.0205], ["O", 0.3167, 0.2973, 0.2423], ["La", 0.0399, 0.8042, 0.2937], ["Y", 0.3851, 0.1549, 0.8629], ["Y", 0.1909, 0.3811, 0.3834], ["Y", 0.3404, 0.6821, 0.7416], ["O", 0.6415, 0.4573, 0.9292], ["O", 0.274, 0.8224, 0.8616], ["O", 0.7055, 0.2399, 0.7318], ["O", 0.681, 0.7619, 0.4701]]}, "run_times": ["r²SCAN and HSE06 on the channel's crystal in our DFT code (4 atoms): 11 s on 16 vCPUs (Intel Xeon).", "melt, quench and vibrations of the glass with PET-MAD, 6 runs (99 atoms): 1,028 to 2,848 s each on 4 vCPUs (AMD EPYC, Intel Xeon).", "r²SCAN relaxation of the glass in our DFT code, 6 runs (99 atoms): 327 to 787 s each on 16 vCPUs (AMD EPYC, Intel Xeon).", "levels of the glass in our DFT code, once with HSE06 and twice with dielectric-dependent PBE0, 6 runs (99 atoms): 274 to 554 s each on 16 vCPUs (AMD EPYC, Intel Xeon).", "melt and quench of the insulator on the channel with PET-MAD, 10 runs (275 atoms): 1,090 to 7,419 s each on 16 vCPUs (AMD EPYC).", "r²SCAN relaxation of the stack in our DFT code, 10 runs (365 atoms): 474 to 1,886 s each on 16 vCPUs (AMD EPYC, Intel Xeon)."]}